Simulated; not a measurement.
{"fragment": "CH3C(O)O", "formula": "C2H3O2", "face": "Ir(211)", "about": "Part of a network of reactions for the thermal atomic layer deposition of Ir on itself. The slab was cut from the crystal at rev-vdW-DF2's lattice (a = 3.859 Å), and is 8.5 Å thick, with its lowest 50% of atoms held. It has (111) terraces three atoms wide, between (100) steps. In rev-vdW-DF2's tests of this slab with Cl, CO and an adatom, a finer k-mesh than the energies' moved an energy of adsorption by up to 0.008 eV (0.4%), a wider cell (where the site was the same) by 0.009 eV (0.5%), and more held layers by 0.02 eV (1.2%), where the percentages are of those energies' mean size.", "method": "Plane-wave PAW DFT. rev-vdW-DF2 made the structures and vibrations, from starts that learned potentials proposed, and r²SCAN+rVV10, optB88-vdW and RPBE are single points on those structures. optB88-vdW is close kin to rev-vdW-DF2, so their agreement shows little, and RPBE has no dispersion, so it binds large fragments too weakly. A star marks what is adsorbed. Each fragment is alone in its cell on a clean face, where a film that grows is crowded and rough. Energies are electronic, with no zero-point energy unless they say so. The slab is Ir72, with its lowest 36 atoms held, in a cell of 1.09 nm² by 27.5 Å, with a dipole correction. Its k-mesh is 2×2 shifted for structures and 3×3 shifted for energies, which are extrapolated from a Gaussian smearing of 0.2 eV. Each energy had a search for lower electronic states. rev-vdW-DF2's also tested for a magnet, and the other methods have spin only where it found one. Free molecules and solids were relaxed in rev-vdW-DF2 too, in cells and meshes of their own, and each method has one cutoff for them and the slab. Atoms count as bonded within 1.22 times the sum of their covalent radii plus 0.1 Å, and hollows of different stacking aren't told apart. Wavenumbers are with the slab held still, so by the reduced mass the stretch of a bond to one of its atoms is too low, by up to about half where that atom is much the lighter.", "search": "The learned potential PET-MAD relaxed 112 starts, which were made by docking it at random sites. It then tried 64 changes to the lowest. Another learned potential relaxed 144 more starts. DFT relaxed 3 of the proposed structures.", "known_errors": ["Against 9 binding energies of H, O and small molecules on Ru, Rh and Ir, derived from measurements, the mean absolute error was 0.33 eV (29% of the mean size) in rev-vdW-DF2, 0.49 (43%) in r²SCAN+rVV10, 0.33 (29%) in optB88-vdW and 0.29 (25%) in RPBE. In rev-vdW-DF2, all of them were too strong. RPBE's error is mostly that of NH₃ and two alkanes, which it binds too weakly or not at all. In rev-vdW-DF2, 7 differences between them of over 0.2 eV (0.61 on average) were 25% off, and 100% had the right sign. So rev-vdW-DF2 missed our pass mark (0.2 eV and 25%, with differences under 50% off and 85% right in sign). Trends between faces are barely tested. No measured case had a halogen, a precursor or a large ligand, or was on Mo or a compound.", "A random 75 early fragments were searched again, about three times as hard and from another seed. In rev-vdW-DF2 that found a state over 0.1 eV lower (3% of a mean formation energy) in 6 of them, by at most 0.8 eV. The larger ones among them had had about 50 to 65 starts on PET-MAD, where later ones have 112."], "first_starts_that_became_something_else_on_PET-MAD": {"CH3* + CO2*": 1}, "formation_energy_eV": {"reaction": "2 CH4(g) + 2 H2O(g) → CH3C(O)O* + 4.5 H2(g)", "rev-vdW-DF2": 0.71, "r²SCAN+rVV10": 0.77, "optB88-vdW": 0.59, "RPBE": 1.66, "range": "1.07 eV, 115% of their mean size (0.18 eV without RPBE)", "signs": "agree"}, "in_rev-vdW-DF2": {"bonded": "O to 1 Ir (×2)", "bonds_to_the_slab_Å": {"O6–Ir(s)": [2.05], "O7–Ir(s)": [2.05]}, "own_bonds_Å": {"C1–H2": 1.09, "C1–H3": 1.1, "C1–H4": 1.09, "C1–C5": 1.5, "C5–O6": 1.28, "C5–O7": 1.28}, "bader_charge_e": -0.47, "bader_charges_e": {"C1": 0.04, "H2": 0.05, "H3": 0.05, "H4": 0.05, "C5": 1.51, "O6": -1.08, "O7": -1.08}, "work_function_eV": {"clean": 5.53, "with_it": 4.78}, "d_band_centre_of_the_bonded_atoms_when_clean_eV": -1.9, "largest_move_of_a_slab_atom_Å": 0.05, "wavenumbers_cm-1": "22 46 117 123 136 238 304 558 577 654 931 1008 1020 1339 1372 1395 1430 1454 2964 3036 3076", "poses_and_their_eV_above_it_on_the_structures_mesh": [["O to 1 Ir (×2)", 0.0], ["O to 1 Ir (×2)", 0.58]], "structure_Å": "C1 0.00 0.00 4.10; H2 1.05 -0.15 4.39; H3 -0.62 -0.74 4.63; H4 -0.34 1.00 4.39; C5 -0.16 -0.20 2.62; O6 0.64 -1.01 2.05; O7 -1.11 0.43 2.05; Ir(s) 0.60 -1.46 0.04; Ir(s) -1.55 0.29 0.04"}, "run_times": ["a search for a fragment's poses with the learned potential PET-MAD (79 atoms): 652 s on 16 vCPUs (Intel Xeon).", "relaxations with a learned potential, and not DFT (79 atoms): 24 s on one shared H100.", "rev-vdW-DF2 relaxation of a slab, 4 runs (72 to 79 atoms): 37 to 366 s each on 16 vCPUs (AMD EPYC, Intel Xeon).", "rev-vdW-DF2 single point on a slab, with a search for lower electronic states, 3 runs (72 to 79 atoms): 43 to 546 s each on 16 vCPUs (AMD EPYC).", "r²SCAN+rVV10 single point on a slab, with a search for lower electronic states, 2 runs (72 to 79 atoms): 302 to 353 s each on 16 vCPUs (AMD EPYC, Intel Xeon).", "optB88-vdW single point on a slab, with a search for lower electronic states, 2 runs (72 to 79 atoms): 63 to 76 s each on 16 vCPUs (AMD EPYC).", "RPBE single point on a slab, with a search for lower electronic states, 2 runs (72 to 79 atoms): 53 to 109 s each on 16 vCPUs (AMD EPYC, Intel Xeon).", "rev-vdW-DF2 force constants of an adsorbate by finite differences in the DFT code, 2 runs (79 atoms): 559 to 1,433 s each on 16 vCPUs (Intel Xeon)."]}